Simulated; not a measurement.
{"formula": "Ga4SbAs3", "space_group": "P-43m", "property": "electric field gradients and quadrupole couplings", "method": {"name": "r²SCAN+rVV10", "program": "dft", "known_error": "In our tests on 74 crystals, 83 quadrupole couplings of various elements lay typically 10% from the measured ones, and within 25% four times in five, though small ones can be far off."}, "notes": ["The gradients are for atoms at rest. Vzz is the tensor's principal value of largest size. A coupling is the size of eQVzz/h, for the isotope's tabulated quadrupole moment Q (Stone, IAEA, INDC(NDS)-0833, 2021).", "Spin–orbit coupling is left out, which can move the gradients at and beside Sb. In our tests it moved some heavy elements' by next to nothing, and Bi's in Bi₂Se₃ by over half.", "The remaining notes are on the crystal's structure and ground state.", "The ground state's two gaps alone don't show whether spin–orbit coupling has inverted the bands.", "With spin–orbit coupling a gap in r²SCAN+rVV10 is usually too narrow, unless the bands are inverted, so it needn't be nearer the real one than the gap without."], "caution": "The crystal's structure or ground state is in some doubt; see the notes after the results.", "values": {"sites": {"Ga": {"Vzz_1e21_V_per_m2": -0.98, "asymmetry": 0.0, "isotope": "69Ga", "quadrupole_coupling_size_MHz": 4.06, "highest_NQR_line_MHz": 2.03}, "Sb": {"Vzz_1e21_V_per_m2": 0.0}, "As": {"Vzz_1e21_V_per_m2": 2.59, "asymmetry": 0.0, "Vzz_axis": "along ⟨100⟩", "isotope": "75As", "quadrupole_coupling_size_MHz": 19.5, "highest_NQR_line_MHz": 9.73}}}, "structure": {"cell": {"a": 5.764}, "sites": [["Ga", "4e", 0.2584, 0.2584, 0.2584], ["Sb", "1a", 0, 0, 0], ["As", "3c", 0, 0.5, 0.5]], "relaxed_in": "r²SCAN+rVV10", "starting_structure": "an ordered model of a disordered alloy, made by putting other elements into a structure from the Materials Project or the Crystallography Open Database and relaxing it with the learned potential PET-OMat"}, "ground_state": {"method": "r²SCAN+rVV10", "program": "dft", "energy_above_hull_meV_per_atom": 29, "magnetic_order": "none"}, "notes_on_the_results": {"notes": ["Among the atoms of As, Vzz lies along 3 different directions.", "By Löwdin's projections, As's p orbital along the axis of Vzz holds 1.18 electrons, and the two across it 1.21 each on average. These counts move charge from anions to cations, so they compare only between sites with like neighbours, and to about 0.03 electron. In our tests an imbalance of under 0.2 electron followed the gradient poorly.", "The remaining notes are on the crystal's structure and ground state.", "In r²SCAN+rVV10, a gap as narrow as this crystal's is often half the real one, or less."]}, "run_times": {"this_property": ["r²SCAN+rVV10 single point with electric field gradients (8 atoms, 256 k-points): 10 s on 4 vCPUs (AMD EPYC).", "r²SCAN+rVV10 single point (8 atoms, 256 k-points): 14 s on 4 vCPUs (AMD EPYC).", "Together these used 96 vCPU-seconds."]}}